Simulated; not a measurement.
{"property": "core-level binding energies and their shifts (XPS)", "surface": "bare β-Si₃N₄(0001)", "species": "Hf(NEtMe)4 (tetrakis(ethylmethylamido)hafnium), adsorbed whole. Its Hf is bonded to 3 N of the surface; 3 of its N are each bonded to 1 Si of the surface.", "structure_from": "r²SCAN+rVV10 in our DFT code relaxed it, after a search with a learned potential. It's the lowest structure found in which the adsorbate stays whole, and its reactions, which may lead lower, weren't searched for. In that functional it lies at -8.12 eV from the clean slab and the free adsorbate.", "series": ["Core levels after adsorption of compounds of Hf on bare β-Si₃N₄(0001), changing the ligands", "Core levels after adsorption of Hf(NEtMe)4 on β-Si₃N₄(0001), changing how the surface is ended"], "slab": "The slab was cut from the bulk crystal, with five atomic planes. Its lowest layers are held at the bulk's places, and their cut bonds are capped with H. Its top was annealed with the learned potential PET-MAD-S 1.6, and r²SCAN+rVV10 then chose among several forms. Here its cell has 45 Si, 64 N, 50 H, Hf and 12 C in all, on 1.50 nm², which makes 0.67 of the added species per nm². This is the cleaved face, whose threefold Si and twofold N atoms have states in the gap. The crystal's own narrow channels run straight through the slab, to its held back. The clean face is metastable, as a rearranged form of a slab of 123 atoms lies about 1.5 eV lower in r²SCAN+rVV10.", "definition": "A binding energy is the energy that takes one electron out of that atom's core shell, with the other electrons relaxed and the nuclei held, as in the main line of an X-ray photoelectron spectrum (XPS). It counts from the clean face's vacuum level, with the substrate's own lines held where they are on the clean face, as spectra are aligned in practice. A measured spectrum counts from the sample's Fermi level, and so lies several eV lower, so it's the distances between the lines here, the substrate's included, that compare with one. A shift is this line less the other, so that a positive one is a higher binding energy. Its initial-state part is the change in the depth of the shell's Kohn–Sham level without a hole, and its final-state part is the rest, which is negative where the hole is better screened. Satellites, multiplets and vibrations are left out.", "method": "Plane-wave PAW DFT in VASP 6.6.1, in r²SCAN, HSE06 and PBEsol, all on that one structure, with a cutoff of 450 eV, real-space projectors, Gaussian smearing of 0.05 eV, the Γ point, and the Coulomb kernel cut off across the vacuum. The PAW files are Si_GW, N_GW, H, Hf_sv_GW and C. Each energy is the difference of two self-consistent total energies, with and without the hole (ΔSCF). The hole is spherical and has no spin, and the rest of the core is frozen. The runs have no spin. The electron leaves the slab. Our own classical correction turns the thin slab, with a hole in every cell, into a thick solid with one hole. It treats the hole as a charge in a layered dielectric (after Komsa and Pasquarello, Phys. Rev. Lett. 110, 095505, 2013), whose permittivity is the slab's own answer to a field in r²SCAN. With a hole the bands' fillings are held, with few or no empty bands, so VASP's warnings of too few bands and of their order are expected. The energy is minimised until a step gains under 3 meV, or for at most 16 steps (twice, if those still gain over 30), in PBEsol from the ground state's orbitals, and then in each other functional from the last one's. That aims at the state which grows out of the ground state, though where the hole pulls an empty level down, electrons can drift into it. Charges are Bader's, from critic2, and count the hole's own. They're only a rough guide to a shift, since a hole makes its atom's basin swell, and the border between two atoms of one element moves easily. So a species' gain of Bader electrons overstates what the hole draws from the slab, most of all where its atom is bonded to the surface. A bond here is a distance within about 0.4 Å of the sum of two covalent radii.", "scale": "The calculation gives only differences, so each functional is made to match one measured line of each element, which no shift depends on: Hf 4f7/2 at 14.2 eV from the Fermi level in hafnium (as given by the X-Ray Data Booklet), with HSE06 made to match r²SCAN on HfCl4 gas instead; N 1s at 405.52 eV in NH3 gas (as given by Jana and Herbert, 2023); C 1s at 290.84 eV in CH4 gas (as given by Wang and Chong, 2025); Si 2p3/2 at 107.1 eV in SiH4 gas (our estimate from the 107.3 eV that Ozaki et al., 2016 give for Si 2p, which we take for the doublet's centre). ", "known_errors": "Our lab check was on OH, water and small molecules on oxides, half of them on TiO₂. r²SCAN missed 14 measured shifts between two lines of one element in one sample by 0.30 eV on average, or 11% of their mean size (HSE06 by 0.31 eV and PBEsol by 0.29 eV), and by 1.1 at most, and had the right sign in 14 of the 14 of 0.2 eV or more. It missed 4 distances between lines of unlike elements by 0.34 eV on average, or 0.16% (HSE06 by 0.26 eV and PBEsol by 0.53 eV), and by 0.5 at most. That met our own marks. It had no case like this one, with such a species on this sort of substrate, so these values' errors may be larger. A transition metal's own line in a compound is less sure: r²SCAN missed 6 measured shifts of Ti, Cr, Fe and Co between gases by 0.45 eV on average, or 18% (HSE06 by 0.30 eV). The scale of Hf is set in a metallic crystal, and carries over to other materials less well. On such scales r²SCAN's binding energies of gases were off from measurements by -0.1 to +0.1 eV for Sn, -1.2 to -0.3 eV for Ti, -1.1 to -0.3 eV for Cr, +0.3 to +0.4 eV for Fe and +0.2 to +0.9 eV for Co (at most 0.3%), and no other element was tested. A distance between such a line and another element's has that error too, and shifts between like compounds should be surer. On the molecules by which we chose the PAW files, r²SCAN's shifts differed on average from those of all-electron PySCF, whose whole core relaxes, by 0.04 eV for Hf (2%; 3 molecules; 0.25 eV in the final-state part alone), 0.04 eV for N (1%; 8 molecules; 0.02 eV in the final-state part alone), 0.05 eV for C (1%; 10 molecules; 0.03 eV in the final-state part alone) and 0.18 eV for Si (7%; 6 molecules; 0.11 eV in the final-state part alone). In tests on a few insulators and semiconductors, a line moved by 0.03 eV on average and 0.16 at most with the holes twice as far apart, at the same coverage (21 holes, in PBEsol); by 0.03 eV on average and 0.10 at most with a thicker slab (9 holes, in PBEsol); by 0.01 eV on average and 0.08 at most with a finer k-mesh (15 holes, in PBEsol); by 0.03 eV on average and 0.13 at most with a cutoff of 600 eV and exact projectors (9 holes, in r²SCAN). Between our thin slabs of one compound, the distance of the substrate's own lines from each other varies by up to about 0.4 eV (0.7 in SrTiO₃). No shift of a surface species from a free molecule was checked against measurements, and such a one also has the error of the face's vacuum level. The lines are for this coverage, and include the field of the species in the other cells. In three PBEsol tests outside metals, a quarter of the coverage moved a line by 0.14 to 0.37 eV, or 14 to 27% of the species' change to the vacuum level. A line also depends on its structure: bonds 0.02 Å shorter moved one molecule's Hf 4f by 0.22 eV.", "doubts_on_the_structure": ["It counts as whole, but has 2 Hf–N bonds stretched by over 18%, and so has gone part of the way to a reaction."], "substrate": {"about": "Its own lines are of a hole on one atom near the clean slab's middle, which is only 3 Å under its outermost atoms, moved by their initial-state shifts to the mean of that element's atoms there.", "binding_energy_eV": {"Si 2p3/2": {"r²SCAN": 106.81, "HSE06": 106.81, "PBEsol": 106.73}, "N 1s": {"r²SCAN": 402.64, "HSE06": 402.66, "PBEsol": 402.81}}, "standard_deviation_of_those_atoms'_levels_in_r²SCAN_eV": {"Si": 0.15, "N": 0.25}, "electronic_permittivity_in_the_slab's_middle_in_r²SCAN": 4.3, "change_of_the_vacuum_level_from_the_clean_face's_in_r²SCAN_eV": -1.4}, "lines": [{"line": "Hf 4f7/2", "atom": "Hf1", "which_is": "Hf in Hf(NEtMe)4, bonded to 4 N, and to 3 N of the surface", "atoms_like_it_with_itself": 1, "bond_lengths_ang": {"N": [2.12, 2.38, 2.46, 2.5], "surface N": [2.3, 2.36, 2.4]}, "height_over_the_clean_face's_outermost_heavy_atom_ang": 1.1, "doubt": "Its energy was slow to settle, probably as electrons drifted into a level that the hole pulls down. So every functional's value may include some or all of that transfer, and a measured line may be split, or lie higher. ", "binding_energy_eV": {"r²SCAN": 22.12, "HSE06": 22.15, "PBEsol": 21.75}, "shifts": [{"from": "free Hf(NEtMe)4's Hf bonded to 4 N", "eV": {"r²SCAN": 1.99, "HSE06": 2.02, "PBEsol": 1.89}, "initial-state_part_in_r²SCAN_eV": 3.22, "final-state_part_in_r²SCAN_eV": -1.23}], "in_r²SCAN": {"bader_charge_without_and_with_the_hole_e": [2.45, 2.39], "species'_gain_of_bader_electrons_with_the_hole": 0.5, "correction_for_the_hole's_images_already_included_eV": 2.17}}, {"line": "N 1s", "atom": "N2", "which_is": "N in Hf(NEtMe)4, bonded to 2 C and Hf, and to Si of the surface", "atoms_like_it_with_itself": 3, "bond_lengths_ang": {"C": [1.49, 1.5], "Hf": [2.5], "surface Si": [1.82]}, "height_over_the_clean_face's_outermost_heavy_atom_ang": 1.4, "binding_energy_eV": {"r²SCAN": 404.53, "HSE06": 404.6, "PBEsol": 404.68}, "shifts": [{"from": "the substrate's own line", "eV": {"r²SCAN": 1.89, "HSE06": 1.94, "PBEsol": 1.87}, "initial-state_part_in_r²SCAN_eV": 1.78, "final-state_part_in_r²SCAN_eV": 0.11}, {"from": "free Hf(NEtMe)4's N bonded to 2 C and Hf", "eV": {"r²SCAN": 1.78, "HSE06": 1.79, "PBEsol": 1.75}, "initial-state_part_in_r²SCAN_eV": 2.76, "final-state_part_in_r²SCAN_eV": -0.98}], "in_r²SCAN": {"bader_charge_without_and_with_the_hole_e": [-1.48, -1.31], "species'_gain_of_bader_electrons_with_the_hole": 0.23, "range_of_the_like_atoms'_initial-state_shifts_from_this_one_eV": [-0.08, 0.03], "correction_for_the_hole's_images_already_included_eV": 2.18}}, {"line": "C 1s", "atom": "C3", "which_is": "C in Hf(NEtMe)4, bonded to 3 H and N", "atoms_like_it_with_itself": 1, "bond_lengths_ang": {"H": [1.08, 1.08, 1.09], "N": [1.49]}, "height_over_the_clean_face's_outermost_heavy_atom_ang": 1.7, "binding_energy_eV": {"r²SCAN": 290.42, "HSE06": 290.43, "PBEsol": 290.4}, "shifts": [{"from": "free Hf(NEtMe)4's C bonded to 3 H and N (the mean of 4 such atoms, at 290.79 eV in r²SCAN, which lie from 290.73 to 290.92)", "eV": {"r²SCAN": -0.36, "HSE06": -0.38, "PBEsol": -0.36}, "initial-state_part_in_r²SCAN_eV": 0.71, "final-state_part_in_r²SCAN_eV": -1.07}], "in_r²SCAN": {"bader_charge_without_and_with_the_hole_e": [0.26, -0.82], "species'_gain_of_bader_electrons_with_the_hole": 0.16, "correction_for_the_hole's_images_already_included_eV": 2.19}}, {"line": "C 1s", "atom": "C4", "which_is": "C in Hf(NEtMe)4, bonded to 3 H and N", "atoms_like_it_with_itself": 3, "bond_lengths_ang": {"H": [1.08, 1.09, 1.09], "N": [1.5]}, "height_over_the_clean_face's_outermost_heavy_atom_ang": 2.3, "binding_energy_eV": {"r²SCAN": 291.16, "HSE06": 291.18, "PBEsol": 291.11}, "shifts": [{"from": "free Hf(NEtMe)4's C bonded to 3 H and N (the mean of 4 such atoms, at 290.79 eV in r²SCAN, which lie from 290.73 to 290.92)", "eV": {"r²SCAN": 0.37, "HSE06": 0.37, "PBEsol": 0.35}, "initial-state_part_in_r²SCAN_eV": 1.45, "final-state_part_in_r²SCAN_eV": -1.08}], "in_r²SCAN": {"bader_charge_without_and_with_the_hole_e": [0.26, -0.81], "species'_gain_of_bader_electrons_with_the_hole": 0.17, "range_of_the_like_atoms'_initial-state_shifts_from_this_one_eV": [-0.12, 0.05], "correction_for_the_hole's_images_already_included_eV": 2.25}}, {"line": "N 1s", "atom": "N5", "which_is": "N in Hf(NEtMe)4, bonded to 2 C and Hf", "atoms_like_it_with_itself": 1, "bond_lengths_ang": {"C": [1.45, 1.46], "Hf": [2.12]}, "height_over_the_clean_face's_outermost_heavy_atom_ang": 3.2, "binding_energy_eV": {"r²SCAN": 403.27, "HSE06": 403.3, "PBEsol": 403.47}, "shifts": [{"from": "the substrate's own line", "eV": {"r²SCAN": 0.63, "HSE06": 0.64, "PBEsol": 0.66}, "initial-state_part_in_r²SCAN_eV": 0.57, "final-state_part_in_r²SCAN_eV": 0.06}, {"from": "free Hf(NEtMe)4's N bonded to 2 C and Hf", "eV": {"r²SCAN": 0.52, "HSE06": 0.48, "PBEsol": 0.53}, "initial-state_part_in_r²SCAN_eV": 1.54, "final-state_part_in_r²SCAN_eV": -1.02}], "in_r²SCAN": {"bader_charge_without_and_with_the_hole_e": [-1.26, -1.19], "species'_gain_of_bader_electrons_with_the_hole": 0.26, "correction_for_the_hole's_images_already_included_eV": 2.35}}, {"line": "C 1s", "atom": "C6", "which_is": "C in Hf(NEtMe)4, bonded to 2 H, N and C", "atoms_like_it_with_itself": 1, "bond_lengths_ang": {"H": [1.08, 1.09], "N": [1.5], "C": [1.52]}, "height_over_the_clean_face's_outermost_heavy_atom_ang": 1.8, "binding_energy_eV": {"r²SCAN": 290.63, "HSE06": 290.66, "PBEsol": 290.64}, "shifts": [{"from": "free Hf(NEtMe)4's C bonded to 2 H, N and C", "eV": {"r²SCAN": -0.2, "HSE06": -0.2, "PBEsol": -0.2}, "initial-state_part_in_r²SCAN_eV": 0.95, "final-state_part_in_r²SCAN_eV": -1.15}], "in_r²SCAN": {"bader_charge_without_and_with_the_hole_e": [0.29, -0.77], "species'_gain_of_bader_electrons_with_the_hole": 0.17, "correction_for_the_hole's_images_already_included_eV": 2.21}}, {"line": "C 1s", "atom": "C7", "which_is": "C in Hf(NEtMe)4, bonded to 2 H, N and C", "atoms_like_it_with_itself": 3, "bond_lengths_ang": {"H": [1.08, 1.11], "N": [1.46], "C": [1.53]}, "height_over_the_clean_face's_outermost_heavy_atom_ang": 4.3, "binding_energy_eV": {"r²SCAN": 291.25, "HSE06": 291.27, "PBEsol": 291.29}, "shifts": [{"from": "free Hf(NEtMe)4's C bonded to 2 H, N and C", "eV": {"r²SCAN": 0.43, "HSE06": 0.42, "PBEsol": 0.45}, "initial-state_part_in_r²SCAN_eV": 1.43, "final-state_part_in_r²SCAN_eV": -1.0}], "in_r²SCAN": {"bader_charge_without_and_with_the_hole_e": [0.41, -0.73], "species'_gain_of_bader_electrons_with_the_hole": 0.21, "range_of_the_like_atoms'_initial-state_shifts_from_this_one_eV": [-0.08, 0.11], "correction_for_the_hole's_images_already_included_eV": 2.47}}, {"line": "C 1s", "atom": "C8", "which_is": "C in Hf(NEtMe)4, bonded to 3 H and C", "atoms_like_it_with_itself": 4, "bond_lengths_ang": {"H": [1.09, 1.09, 1.09], "C": [1.52]}, "height_over_the_clean_face's_outermost_heavy_atom_ang": 2.7, "binding_energy_eV": {"r²SCAN": 290.44, "HSE06": 290.44, "PBEsol": 290.44}, "shifts": [{"from": "free Hf(NEtMe)4's C bonded to 3 H and C", "eV": {"r²SCAN": 0.34, "HSE06": 0.33, "PBEsol": 0.33}, "initial-state_part_in_r²SCAN_eV": 1.31, "final-state_part_in_r²SCAN_eV": -0.97}], "in_r²SCAN": {"bader_charge_without_and_with_the_hole_e": [-0.04, -1.11], "species'_gain_of_bader_electrons_with_the_hole": 0.13, "range_of_the_like_atoms'_initial-state_shifts_from_this_one_eV": [-0.02, 0.23], "correction_for_the_hole's_images_already_included_eV": 2.3}}, {"line": "Si 2p3/2", "atom": "Si9", "which_is": "surface Si bonded to 3 N, and to N of the species", "atoms_like_it_with_itself": 3, "bond_lengths_ang": {"N": [1.7, 1.73, 1.79], "species N": [1.79]}, "height_over_the_clean_face's_outermost_heavy_atom_ang": -0.2, "binding_energy_eV": {"r²SCAN": 107.07, "HSE06": 107.11, "PBEsol": 106.97}, "shifts": [{"from": "the substrate's own line", "eV": {"r²SCAN": 0.26, "HSE06": 0.3, "PBEsol": 0.25}, "initial-state_part_in_r²SCAN_eV": 0.34, "final-state_part_in_r²SCAN_eV": -0.08}], "in_r²SCAN": {"bader_charge_without_and_with_the_hole_e": [3.05, 2.94], "range_of_the_like_atoms'_initial-state_shifts_from_this_one_eV": [-0.04, 0.01], "correction_for_the_hole's_images_already_included_eV": 2.05}}, {"line": "N 1s", "atom": "N10", "which_is": "surface N bonded to 2 Si, and to Hf of the species", "atoms_like_it_with_itself": 3, "bond_lengths_ang": {"Si": [1.68, 1.74], "species Hf": [2.36]}, "height_over_the_clean_face's_outermost_heavy_atom_ang": -0.2, "binding_energy_eV": {"r²SCAN": 401.92, "HSE06": 401.98, "PBEsol": 402.14}, "shifts": [{"from": "the substrate's own line", "eV": {"r²SCAN": -0.72, "HSE06": -0.68, "PBEsol": -0.67}, "initial-state_part_in_r²SCAN_eV": -0.42, "final-state_part_in_r²SCAN_eV": -0.3}], "in_r²SCAN": {"bader_charge_without_and_with_the_hole_e": [-2.16, -1.64], "range_of_the_like_atoms'_initial-state_shifts_from_this_one_eV": [-0.12, 0.15], "correction_for_the_hole's_images_already_included_eV": 2.05}}], "agreement_of_the_functionals": {"shifts_whose_sign_they_agree_on": 12, "shifts_whose_sign_they_disagree_on": 0, "their_mean_span": "0.04 eV, or 5% of the shifts' mean size"}, "clean_face's_top_atoms'_binding_energies_in_r²SCAN_eV": ["N bonded to 3 Si, 0.0 Å deep: 404.16", "Si bonded to 3 N, 0.5 Å deep: 107.24", "N bonded to 2 Si, 0.2 Å deep: 401.74", "Si bonded to 4 N, 1.6 Å deep: 106.64", "N bonded to 3 Si, 1.7 Å deep: 402.12", "N bonded to 3 Si, 1.7 Å deep: 402.98"], "structure": {"about": "In Å, with z along the outward normal. The atoms with lines are numbered, and the rest of the species and the slab's nearest atoms follow.", "cell_ang": [[13.158, 0.0, 0.0], [-6.579, 11.395, 0.0], [0.0, 0.0, 24.0]], "atoms": ["Hf1 0.00 0.00 0.00", "N2 -2.28 0.97 0.33", "C3 -0.97 -3.20 0.61", "C4 1.33 2.69 1.20", "N5 0.21 -0.09 2.11", "C6 -2.29 2.43 0.69", "C7 1.09 0.33 3.19", "C8 3.98 1.72 1.61", "Si9 1.09 -2.40 -1.31", "N10 -1.65 -1.04 -1.32", "C 1.43 -4.20 1.79", "C 1.30 -2.75 1.32", "N 0.26 -2.43 0.28", "H 0.52 -4.55 2.27", "H 1.71 -4.90 1.01", "H 2.22 -4.22 2.54", "H 2.27 -2.39 0.96", "H 1.06 -2.15 2.18", "H -1.82 -2.79 0.06", "H -0.87 -4.24 0.35", "H -1.17 -3.10 1.68", "C 1.80 -0.76 4.01", "C -0.88 -0.83 2.72", "H 2.55 -1.28 3.42", "H 1.13 -1.49 4.44", "H 2.32 -0.27 4.84", "H 0.51 0.95 3.90", "H 1.88 0.96 2.81", "H -0.54 -1.73 3.25", "H -1.61 -1.16 1.99", "H -1.40 -0.21 3.47", "C 3.05 0.90 0.73", "N 1.77 1.57 0.31", "H 3.56 1.97 2.58", "H 4.31 2.63 1.11", "H 4.88 1.11 1.78", "H 3.59 0.62 -0.17", "H 2.79 -0.03 1.24", "H 1.00 2.34 2.16", "H 0.48 3.19 0.74", "H 2.13 3.42 1.33", "C -1.95 2.70 2.15", "C -3.25 0.33 1.27", "H -1.66 3.75 2.25", "H -1.11 2.09 2.49", "H -2.79 2.53 2.83", "H -1.59 2.93 0.04", "H -3.28 2.83 0.46", "H -4.23 0.81 1.17", "H -2.92 0.46 2.29", "H -3.37 -0.73 1.07", "Si -2.68 0.29 -1.30", "N 1.71 -0.82 -1.30", "N 0.19 -2.52 -2.79", "Si -1.50 -2.10 -2.70", "Si 1.46 2.23 -1.33", "N 2.21 -3.78 -1.20", "N -0.22 -5.27 -1.36", "N -4.52 2.85 -1.34", "N -0.19 1.96 -1.36", "N 4.61 2.50 -1.34", "N -4.45 0.02 -1.19", "N 2.15 3.88 -1.19", "N 4.28 0.00 -2.66", "Si 1.36 -5.22 -1.61", "N -2.38 1.13 -2.79", "Si 2.54 -0.16 -2.69", "Si -1.17 2.37 -2.72", "N -2.22 -3.70 -2.66", "N -2.17 3.79 -2.67", "Si 1.11 -2.38 -4.24", "N -1.96 -1.32 -4.22", "Si 3.81 3.86 -1.61", "Si -5.28 1.46 -1.61", "Si 4.99 1.60 -2.72"]}, "run_times": ["the ground state of a slab in VASP, in PBEsol and then r²SCAN and then HSE06, with its answer to a field (172 atoms): 1,825 s on 16 vCPUs (Intel Xeon).", "a core hole of a slab in VASP, in PBEsol and then r²SCAN and then HSE06, 10 runs (172 atoms): 953 to 1,292 s each on 16 vCPUs (AMD EPYC, Intel Xeon)."]}